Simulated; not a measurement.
{"property": "hyperfine couplings of a paramagnetic defect, as ESR and ENDOR would see them", "host": "α-Al₂O₃", "formula": "Al2O3", "defect": "C on a site of Al next to Zn on a site of Al", "symbol": "C_Al–Zn_Al", "charge": -1, "spin_S": "1/2", "method": "Every coupling is calculated by DFT, and not measured, in the plane-wave PAW program VASP 6.6.1 (a patched build), with the tensors as in Szász, Hornos, Marsman and Gali (Phys. Rev. B 88, 075202). Each is under its method's name: the screened hybrid HSE06; DD-PBE0, an unscreened hybrid with a share of 1/ε∞ = 0.322 of exact exchange (with ε∞ from r²SCAN in our DFT code); the meta-GGA r²SCAN; or the GGA PBEsol. With less exact exchange a trapped carrier tends to spread further. The cell has 190 sites, on r²SCAN's lattice from our DFT code, with the Γ point alone, a cutoff of 400 eV and the PAW files Al_GW, C, O and Zn_GW. The starting structure and the spin came from an earlier search over sites, shapes and spins, in r²SCAN and HSE06 in our DFT code. HSE06 relaxed it at that spin, aiming at forces under 0.05 eV/Å. Each method was then made self-consistent at that one structure and spin, from HSE06's orbitals. The contact term includes VASP's perturbative term for the core's polarisation at C and O, which VASP finds with a GGA's potential in every method. It leaves out the frozen core's polarisation at Al and Zn. The calculation is scalar-relativistic, with no spin–orbit coupling, and so has no g shift and no orbital term. It has no vibrations either. Nuclear spins, moments and abundances are from EasySpin's table, after Stone (IAEA INDC(NDS)-0658 and 0650). For Zn the quadrupole moment is from Stone's later table (INDC(NDS)-0833).", "lab_check": "For nuclei other than transition-metal guests' own, the method passed its check against 73 measured couplings of 45 centres: HSE06's median error in a coupling's size was 7%, with 65 within 30%. DD-PBE0's was 7%, r²SCAN's 10% and PBEsol's 19%. HSE06's median error in 16 measured quadrupole couplings' sizes was 8%, and 58 of 71 centres had the point group of their source's model. Signs weren't checked, and many of the measured values were read from abstracts or from others' tables. Another 8 measured centres have no finished calculation.", "known_error": "In tests in HSE06 on a few centres, the largest coupling of the atom with the most spin changed by up to 7% in a cell twice as large (5 centres, in SiC, AlN, Si₃N₄ and HfO₂), by up to 3% with a higher cutoff and finer grids (9 centres), and by under 1% when relaxed further (10). In the first two of those tests, weaker couplings changed by up to 11% and 6%. All of those were at the Γ point. For five more centres in smaller cells of InGaZnO₄, In₂O₃ and ZnO, three of them at a mean-value point, the higher cutoff and finer grids changed none by over 4%. In narrower gaps the spin reaches further, and the errors are larger: for Se⁺ in Si, in PBEsol, 512 sites on a mesh changed the nearest Si's coupling by about 20%, and a weaker one by over a factor of two. Each PAW file was tested on a few small radicals or free ions, against all-electron X2C in PySCF in the same functional, with the coupling's operator by our own code. Each isotope below has VASP's error in a for the worst test with s-like spin, and for the worst with pure p or d spin, whose a comes from polarisation alone, where there was such a test. Those errors are percentages of the all-electron HSE06 value, and a positive one lies on the side away from zero. With p or d spin, much of r²SCAN's and PBEsol's difference from HSE06 in a is this error in the core's treatment, so b and the atoms' spins compare the functionals more fairly. The field gradients weren't tested in that way. Quadrupole couplings of B, Zn, Ga, Ge and In may be somewhat off. Searching 61 defects again, with three times the random moves, found a lower state at 7 of their 183 stable charges (4%).", "definitions": "Couplings are for H = S·A·I, with the state's whole spin S, and include the sign of the isotope's magnetic moment. The isotropic part a is the contact term. The axial part b is half of the dipolar principal value of largest size, so an axial tensor has a + 2b along its axis and a − b across it. At g = 2, 28.0 MHz splits a line by 1 mT. Vzz is the electric field gradient's principal value of largest size, and η is |Vxx − Vyy|/|Vzz|. In the methods other than HSE06, b and Vzz are from the principal values whose axes lie nearest to HSE06's. An atom's spin is the net spin, in electrons, of all the space that is nearer to it than to any other atom, so a vacancy's is shared among its neighbours. The parts by angular momentum are those within its PAW sphere, which misses much of a diffuse orbital and can take in some of a neighbour's. Places are in Å from the defect's middle. They and the axes are in the Cartesian frame of the primitive cell below. A small v is a vacancy.", "notes": ["The quadrupole coupling of Al may be somewhat too small, through its PAW file."], "structure_in_HSE06": {"in_words": "One C lies between the sites, with 3 O at 1.36 to 1.40 Å. One Zn lies on a 6-fold site of Al, with 6 O at 1.92 to 2.20 Å. A 6-fold site of Al is empty, 1.11 Å from the C and 3.16 Å from the Zn. Those two atoms are 2.84 Å apart.", "atoms_as_element_x_y_z_spin": ["C 0.02 0.95 0.22 0.67", "Zn -0.01 -1.85 0.66 0.00", "O 0.79 -0.14 -0.04 0.07", "O -1.36 0.88 0.02 0.07", "O 0.64 2.19 0.03 0.06", "O 0.77 -3.46 -0.07 0.00", "O -1.79 -1.69 -0.08 0.00", "O -0.78 2.25 -2.33 0.00", "O -0.79 -0.44 -2.34 0.00", "O 1.54 0.91 -2.35 0.00", "O 1.50 -1.81 2.19 0.00", "O -0.76 -3.18 2.21 0.00", "O -0.81 -0.55 2.24 0.02", "Al -0.01 0.90 -3.35 0.00", "O 1.68 1.02 2.18 0.02", "O -0.93 2.33 2.18 0.02"]}, "spin_on_all_atoms_by_element": {"HSE06": {"Al": 0.05, "C": 0.67, "O": 0.28, "Zn": 0.0}, "DD-PBE0": {"Al": 0.05, "C": 0.68, "O": 0.27, "Zn": 0.0}, "r²SCAN": {"Al": 0.05, "C": 0.68, "O": 0.27, "Zn": 0.0}, "PBEsol": {"Al": 0.06, "C": 0.62, "O": 0.31, "Zn": 0.0}}, "isotopes": {"¹³C": {"I": "1/2", "γ/2π_MHz/T": 10.708, "natural_abundance_percent": 1.07, "tests_on_radicals": {"with s-like spin": {"all_electron_a_in_HSE06_MHz": 288, "VASP's_error_percent": {"HSE06": 1, "r²SCAN": 9, "PBEsol": 5}}, "with pure p spin": {"all_electron_a_in_HSE06_MHz": 83.2, "VASP's_error_percent": {"HSE06": 5, "r²SCAN": 40, "PBEsol": 19}}, "VASP's_error_in_b_in_HSE06_percent": 3}}, "⁶⁷Zn": {"I": "5/2", "γ/2π_MHz/T": 2.669, "Q_barn": 0.122, "natural_abundance_percent": 4.1, "tests_on_radicals": {"with s-like spin": {"all_electron_a_in_HSE06_MHz": 577, "VASP's_error_percent": {"HSE06": -2, "r²SCAN": -1, "PBEsol": 0}}, "VASP's_error_in_b_in_HSE06_percent": 3}}, "¹⁷O": {"I": "5/2", "γ/2π_MHz/T": -5.774, "Q_barn": -0.0256, "natural_abundance_percent": 0.038, "tests_on_radicals": {"with s-like spin": {"all_electron_a_in_HSE06_MHz": -275, "VASP's_error_percent": {"HSE06": 3, "r²SCAN": 15, "PBEsol": 6}}, "with pure p spin": {"all_electron_a_in_HSE06_MHz": -58.8, "VASP's_error_percent": {"HSE06": 5, "r²SCAN": 69, "PBEsol": 19}}, "VASP's_error_in_b_in_HSE06_percent": 2}}, "²⁷Al": {"I": "5/2", "γ/2π_MHz/T": 11.103, "Q_barn": 0.1466, "natural_abundance_percent": 100.0, "tests_on_radicals": {"with s-like spin": {"all_electron_a_in_HSE06_MHz": 640, "VASP's_error_percent": {"HSE06": -1, "r²SCAN": -5, "PBEsol": 0}}, "with pure p spin": {"all_electron_a_in_HSE06_MHz": -118, "VASP's_error_percent": {"HSE06": 4, "r²SCAN": 11, "PBEsol": -4}}, "VASP's_error_in_b_in_HSE06_percent": 0}}}, "about_the_shells": "No symmetry was imposed on the runs. The approximate point group has those of the crystal's operations that keep the nearby atoms within 0.07 Å (0.2 Å in a flexible network, if its bonds match), and the main spins and their couplings within 15%, in HSE06 or on a mesh if one was run. Spins and tensors are averaged over it, since the supercell and its k-point often have less symmetry than the defect. Where they split like nuclei by more than that, the group found is too low. A shell is the nuclei of one element that lie about as far from the defect's middle and whose principal values match within about 5% of the largest, by symmetry or by chance. Its values are their mean, and its place, neighbours and axis are those of one of them. Only the defect's own atoms, those with the most spin and the most strongly coupled are given, and none that lies nearly as close to the defect's image in the next cell. The values are for one frozen structure, whose spin can be gathered on fewer atoms than ESR finds. A real centre that hops or tunnels between like distortions shows their average, and one on another of the host's sites may differ.", "approximate_point_group": "C1", "shells": [{"nucleus": "¹³C", "count": 1, "role": "the defect's own and the one with the most spin in HSE06", "place_Å": "0.02 0.95 0.22", "neighbours": "3 O at 1.36 to 1.40 Å", "spin_on_each_atom": {"HSE06": 0.673, "DD-PBE0": 0.683, "r²SCAN": 0.683, "PBEsol": 0.623}, "spin_in_its_sphere_in_HSE06": {"s": 0.062, "p": 0.395}, "isotropic_a_MHz": {"HSE06": 379, "DD-PBE0": 391, "r²SCAN": 435, "PBEsol": 327}, "core's_part_of_a_in_HSE06_MHz": -87.4, "axial_b_MHz": {"HSE06": 79.7, "DD-PBE0": 80.8, "r²SCAN": 83.4, "PBEsol": 73.2}, "principal_values_in_HSE06_MHz": [539, 300, 300], "axis_of_b_in_HSE06": "0.01 -0.01 1.00"}, {"nucleus": "⁶⁷Zn", "count": 1, "role": "the defect's own", "place_Å": "-0.01 -1.85 0.66", "from_the_nearest_atom_with_the_most_spin_Å": 2.84, "neighbours": "6 O at 1.92 to 2.20 Å", "spin_on_each_atom": {"HSE06": 0.001, "DD-PBE0": 0.001, "r²SCAN": 0.001, "PBEsol": 0.002}, "isotropic_a_MHz": {"HSE06": 1.41, "DD-PBE0": 1.27, "r²SCAN": 1.74, "PBEsol": 2.07}, "axial_b_MHz": {"HSE06": 0.29, "DD-PBE0": 0.28, "r²SCAN": 0.3, "PBEsol": 0.35}, "principal_values_in_HSE06_MHz": [2.0, 1.2, 1.04], "axis_of_b_in_HSE06": "0.28 0.93 0.22", "quadrupole_coupling_eQVzz/h_MHz": {"HSE06": 14.3, "DD-PBE0": 14.4, "r²SCAN": 14.3, "PBEsol": 14.1}, "η_in_HSE06": 0.67}, {"nucleus": "¹⁷O", "count": 1, "place_Å": "0.79 -0.14 -0.04", "from_the_nearest_atom_with_the_most_spin_Å": 1.36, "neighbours": "1 C at 1.36 Å, 1 Zn at 2.02 Å and 2 Al at 2.06 to 2.15 Å", "spin_on_each_atom": {"HSE06": 0.072, "DD-PBE0": 0.07, "r²SCAN": 0.068, "PBEsol": 0.079}, "spin_in_its_sphere_in_HSE06": {"s": 0.002, "p": 0.044}, "isotropic_a_MHz": {"HSE06": -16.4, "DD-PBE0": -17.2, "r²SCAN": -23.8, "PBEsol": -11.9}, "core's_part_of_a_in_HSE06_MHz": 8.75, "axial_b_MHz": {"HSE06": -14.4, "DD-PBE0": -14.4, "r²SCAN": -14.3, "PBEsol": -14.2}, "principal_values_in_HSE06_MHz": [-45.2, -3.33, -0.8], "axis_of_b_in_HSE06": "-0.09 0.21 0.97", "quadrupole_coupling_eQVzz/h_MHz": {"HSE06": -9.12, "DD-PBE0": -9.23, "r²SCAN": -9.14, "PBEsol": -8.51}, "η_in_HSE06": 0.19}, {"nucleus": "¹⁷O", "count": 1, "place_Å": "-1.36 0.88 0.02", "from_the_nearest_atom_with_the_most_spin_Å": 1.39, "neighbours": "1 C at 1.39 Å and 3 Al at 1.95 to 2.22 Å", "spin_on_each_atom": {"HSE06": 0.071, "DD-PBE0": 0.069, "r²SCAN": 0.068, "PBEsol": 0.078}, "spin_in_its_sphere_in_HSE06": {"s": 0.002, "p": 0.044}, "isotropic_a_MHz": {"HSE06": -15.7, "DD-PBE0": -16.4, "r²SCAN": -23.0, "PBEsol": -11.6}, "core's_part_of_a_in_HSE06_MHz": 8.75, "axial_b_MHz": {"HSE06": -14.3, "DD-PBE0": -14.4, "r²SCAN": -14.3, "PBEsol": -14.0}, "principal_values_in_HSE06_MHz": [-44.4, -2.8, 0.08], "axis_of_b_in_HSE06": "0.33 -0.08 0.94", "quadrupole_coupling_eQVzz/h_MHz": {"HSE06": -9.24, "DD-PBE0": -9.34, "r²SCAN": -9.26, "PBEsol": -8.68}, "η_in_HSE06": 0.22}, {"nucleus": "¹⁷O", "count": 1, "place_Å": "0.64 2.19 0.03", "from_the_nearest_atom_with_the_most_spin_Å": 1.4, "neighbours": "1 C at 1.40 Å and 3 Al at 1.97 to 2.12 Å", "spin_on_each_atom": {"HSE06": 0.061, "DD-PBE0": 0.06, "r²SCAN": 0.059, "PBEsol": 0.067}, "spin_in_its_sphere_in_HSE06": {"s": 0.002, "p": 0.036}, "isotropic_a_MHz": {"HSE06": -16.4, "DD-PBE0": -16.9, "r²SCAN": -23.6, "PBEsol": -12.9}, "core's_part_of_a_in_HSE06_MHz": 7.22, "axial_b_MHz": {"HSE06": -12.4, "DD-PBE0": -12.5, "r²SCAN": -12.5, "PBEsol": -12.1}, "principal_values_in_HSE06_MHz": [-41.2, -5.32, -2.54], "axis_of_b_in_HSE06": "-0.21 -0.28 0.94", "quadrupole_coupling_eQVzz/h_MHz": {"HSE06": -8.64, "DD-PBE0": -8.72, "r²SCAN": -8.64, "PBEsol": -8.14}, "η_in_HSE06": 0.26}, {"nucleus": "²⁷Al", "count": 1, "place_Å": "2.31 -0.36 -1.41", "from_the_nearest_atom_with_the_most_spin_Å": 3.1, "neighbours": "6 O at 1.75 to 2.06 Å", "spin_on_each_atom": {"HSE06": 0.009, "DD-PBE0": 0.009, "r²SCAN": 0.01, "PBEsol": 0.011}, "spin_in_its_sphere_in_HSE06": {"s": 0.002, "p": 0.003, "d": 0.001}, "isotropic_a_MHz": {"HSE06": 22.8, "DD-PBE0": 21.3, "r²SCAN": 24.2, "PBEsol": 30.3}, "axial_b_MHz": {"HSE06": 1.93, "DD-PBE0": 1.89, "r²SCAN": 1.95, "PBEsol": 2.1}, "principal_values_in_HSE06_MHz": [26.6, 20.9, 20.7], "axis_of_b_in_HSE06": "0.80 -0.05 -0.60", "quadrupole_coupling_eQVzz/h_MHz": {"HSE06": -7.92, "DD-PBE0": -7.99, "r²SCAN": -7.64, "PBEsol": -7.67}, "η_in_HSE06": 0.67}, {"nucleus": "²⁷Al", "count": 1, "place_Å": "-0.06 3.57 -1.43", "from_the_nearest_atom_with_the_most_spin_Å": 3.09, "neighbours": "6 O at 1.75 to 2.12 Å", "spin_on_each_atom": {"HSE06": 0.007, "DD-PBE0": 0.007, "r²SCAN": 0.008, "PBEsol": 0.009}, "spin_in_its_sphere_in_HSE06": {"s": 0.002, "p": 0.003, "d": 0.001}, "isotropic_a_MHz": {"HSE06": 16.7, "DD-PBE0": 15.4, "r²SCAN": 17.8, "PBEsol": 23.0}, "axial_b_MHz": {"HSE06": 1.53, "DD-PBE0": 1.49, "r²SCAN": 1.54, "PBEsol": 1.68}, "principal_values_in_HSE06_MHz": [19.7, 15.3, 15.0], "axis_of_b_in_HSE06": "-0.37 0.69 -0.62", "quadrupole_coupling_eQVzz/h_MHz": {"HSE06": -7.8, "DD-PBE0": -7.87, "r²SCAN": -7.52, "PBEsol": -7.53}, "η_in_HSE06": 0.9}, {"nucleus": "²⁷Al", "count": 1, "place_Å": "-2.31 -0.49 -1.44", "from_the_nearest_atom_with_the_most_spin_Å": 3.21, "neighbours": "6 O at 1.76 to 2.22 Å", "spin_on_each_atom": {"HSE06": 0.007, "DD-PBE0": 0.006, "r²SCAN": 0.007, "PBEsol": 0.009}, "spin_in_its_sphere_in_HSE06": {"s": 0.001, "p": 0.002, "d": 0.001}, "isotropic_a_MHz": {"HSE06": 12.5, "DD-PBE0": 11.4, "r²SCAN": 13.6, "PBEsol": 18.4}, "axial_b_MHz": {"HSE06": 1.3, "DD-PBE0": 1.26, "r²SCAN": 1.32, "PBEsol": 1.47}, "principal_values_in_HSE06_MHz": [15.1, 11.3, 11.1], "axis_of_b_in_HSE06": "0.44 0.67 0.60", "quadrupole_coupling_eQVzz/h_MHz": {"HSE06": 9.63, "DD-PBE0": 9.7, "r²SCAN": 9.25, "PBEsol": 9.26}, "η_in_HSE06": 0.23}], "agreement_between_methods": {"about": "Each is against HSE06. The overlap is 1 − Σ|s − s′|/Σ(|s| + |s′|) over all atoms, and is 1 where their spins are the same. The counts and the mean are over the shells above that have a principal value of 5 MHz or more in HSE06, and the mean is of the changes' sizes, in the principal value whose axis lies nearest to that of HSE06's largest.", "DD-PBE0": {"overlap_of_the_atoms'_spins": 0.99, "shells_with_the_same_sign_of_a": "7 of 7", "same_strongest_shell": true, "mean_change_in_the_largest_principal_value_percent": 4}, "r²SCAN": {"overlap_of_the_atoms'_spins": 0.99, "shells_with_the_same_sign_of_a": "7 of 7", "same_strongest_shell": true, "mean_change_in_the_largest_principal_value_percent": 12}, "PBEsol": {"overlap_of_the_atoms'_spins": 0.95, "shells_with_the_same_sign_of_a": "7 of 7", "same_strongest_shell": true, "mean_change_in_the_largest_principal_value_percent": 21}}, "host_crystal": {"space_group": "R-3c", "primitive_cell_Å": ["-4.7596 0.0000 0.0000", "2.3798 -4.1219 0.0000", "-2.3798 1.3740 4.3321"], "supercell_matrix": [[-2, -3, -1], [0, 2, -1], [3, 0, -1]], "nearest_image_Å": 12.7}, "run_times": ["a rough start in PBEsol or PBEsol+U, an HSE06 relaxation, and the couplings in HSE06 and then in the three other methods, in VASP (190 atoms): 5,864 s on 16 vCPUs (AMD EPYC)."]}